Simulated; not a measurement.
{"what": "the Hf 4f and O 1s XPS lines at a defect", "defect": "a vacancy of O", "place": "0.7 Å into the monoclinic HfO₂ from interface 1, monoclinic HfO₂(001) under amorphous SiO₂", "stack": "monoclinic HfO₂(001) on amorphous SiO₂", "series": ["XPS lines: the O vacancy in a stack of monoclinic HfO₂(001) on amorphous SiO₂, by its depth at interface 1, monoclinic HfO₂(001) under amorphous SiO₂"], "model": "The clean cell has 267 atoms and is 11.5 × 11.6 Å in the plane. It repeats 13 Å of monoclinic HfO₂ and 14 Å of amorphous SiO₂, with no vacuum. The periodic stack has 13 Å of monoclinic HfO₂(001), at its own lattice, and 14 Å of amorphous SiO₂, with two abrupt interfaces and no hydrogen. The glass was melted and quenched between the crystal's faces, with springs to keep the crystal whole, on the learned potential NEP89, and then annealed on the learned potential PET-MAD, while a restraint kept the layers from polarising along the normal. This one was chosen from 8 that r²SCAN relaxed, by their energies, gaps, built-in fields and odd coordinations. r²SCAN aged it by keeping whichever of 377 local disturbances lowered it, and relaxed its atoms and its period. It is one model of many possible local structures.", "method": "XPS binding energies by ΔSCF in VASP 6.6.1, with plane waves to 420 eV and PAW potentials, in the screened hybrid HSE06, the meta-GGA r²SCAN and the GGA PBEsol, each self-consistent. A binding energy is the total energy with one core electron taken from one atom, less the ground state's, with the atoms held. The valence electrons relax about the hole. The hole is spherical and has no spin, and the other core electrons are frozen, so there are no multiplets, spin–orbit splittings, satellites or widths. The structures were relaxed beforehand in our DFT code's HSE06. The runs have the one k-point (¼, ¼, ¼). The electron leaves the cell, and the hole's periodic images are removed by this study's own solution of Komsa and Pasquarello's model, with the layers' calculated optical permittivities. That leaves a lone hole at its nearest interface, with the thick layer on each side going on for ever, and with any layer of under 8.5 Å between them as it is. No layer has free carriers. The defect has the lowest form that a search found near its site, from starts that were built by rule or proposed by learned potentials. It's named as it was built, and its bonds show what it became. Only a few of the added and near atoms have a hole. Most near ones were picked for a bond to an added atom or for the largest change of their potential in our DFT code, so they aren't typical. Each charge has the spin that a search for lower electronic states found in our DFT code, and keeps it with the hole. Of the charges that stayed at the defect, those given are up to three that HSE06 has lowest as the Fermi level crosses the gap of monoclinic HfO₂, with the one at its top, and the neutral one of a bare O vacancy. None under −4 was tried, and those over +4 only for some impurities and added protons. The defect's own images are removed by that model too, with static permittivities, and its cell is lined up with the clean stack at the far atoms. The PAW files are Hf_sv_GW, O and Si_GW. VASP's warning from BRMIX comes once, as a charged cell's run starts from neutral atoms' densities, and is harmless there. Where mixing didn't settle, a run went on by direct minimisation, and any error from FEXCP is that first try's.", "known_errors": "Against measurements, this study's HSE06 values (r²SCAN's at metals) were off on average by 0.32 eV (28.4%) in 55 shifts of atoms at interfaces or defects (with the right sign in 50 of the 51 of 0.3 eV or more), 0.33 eV (12.1%) in 16 shifts between layers (with the right sign in 16 of the 16 of 0.3 eV or more) and 0.42 eV (42% of a typical shift of 1 eV) in 38 lines counted from another element's or from a metal's Fermi level. Our marks are 25% with nine right signs in ten for each of the first two groups, and 0.5 eV for the third. By those, the first misses. Without GeO₂'s values, whose miss led us to change Ge's PAW file, the first group was 0.29 eV (26.6%) off, and the first misses. 49 more measured values have no calculated one. A measured peak's assignment to a bonding is itself often inferred, and some were measured on another shell, as Ga's and Ge's 3d. Of the shifts in the first two groups, O's 12 were 0.50 eV (32.1%) off. As a test of the frozen core, HSE06's shifts between gas molecules were set against all-electron ΔSCF in PySCF: Hf 4f was, on average over 3 shifts, 0.29 eV (21%) too large; O 1s was, on average over 15 shifts, 0.02 eV (1%) off. In r²SCAN, a cell of twice the area moved six shifts in three clean stacks by up to 0.04 eV (4% of a shift of 1 eV), and a 4 × 4 mesh of k-points by up to 0.01. A shift between two layers includes this model's interface dipole. Its error can only be judged from the band offsets, which have the functional's own error too. In our DFT code's HSE06 its barrier for holes from monoclinic HfO₂ into amorphous SiO₂, as a mean over its interfaces, is 0.44 eV (43%) under the median of 2 laboratories' measurements. Over this study's defects the size checks average 0.02, 0.03 and 0.07 eV at charges 0, ±1 and ±2 (about 9, 3 and 6% of the initial-state changes), though far-reaching forms have none. At ±3 and ±4, where few have one, the correction for the defect's images averages 0.4 eV (25%). No higher charge has one, so those are the least sure. ", "notes": ["In HSE06 and r²SCAN the hole on Hf44 in charge +1 moves the unpaired electrons among the defect's atoms, which is counted in its screening, though sudden photoemission need not do that.", "An unpaired electron splits the lines of the atoms that it lies on, and the values are of the mean."], "conventions": "A shift is positive where the binding energy is higher, and counts from a layer's mean line in the clean stack: Hf 4f and O 1s from that of the monoclinic HfO₂. A mean line is that of the layer's regular inner atoms, with their mean initial state and the mean screening of up to three of them. A shift's initial-state part is that of the core's Kohn–Sham level in the ground state, and its final-state part is the rest, which comes from how the hole is screened. Each binding energy is calculated as a difference from the same line in a gas, and put on an absolute scale by the measured O 1s at 539.9 eV in H₂O (as given in Huang, J. Chem. Theory Comput., 20, 7990, 2024). A shift uses no measured value. The valence edge of monoclinic HfO₂ is its bulk's, at the layer's middle in the clean stack, in each functional's own bands, and a crystal's includes spin–orbit coupling. Its distance from this cell's last filled level is our DFT code's, with r²SCAN's for PBEsol. A measurement from the Fermi level is higher by that level's height over the edge. An IAO charge is an atom's charge in our DFT code's intrinsic atomic orbitals, in HSE06, without the hole. Atoms keep their numbers in the clean stack. A depth counts from the plane that divides two layers, which an interface's own atoms can lie on either side of. Interface 1 is monoclinic HfO₂(001) under amorphous SiO₂. Interface 2 is monoclinic HfO₂(001) over amorphous SiO₂. Added atoms follow the last. A change is an atom's binding energy with the defect, less its own in the clean stack. Places in Å count from the defect's centre, with z across the layers. A size check is what a cell of twice the area, relaxed again, would add to a line's initial-state part, going by the potential at that atom in our DFT code's HSE06. The values don't include it.", "mean_lines_of_the_clean_stack": [{"line": "Hf 4f", "layer": "monoclinic HfO₂", "inner_atoms": 30, "of_which_a_hole_counts_in_the_mean": 3, "shift_eV": "the zero", "Hf 4f binding energy from the valence edge of monoclinic HfO₂, less that of gaseous HfF₄ from the vacuum, eV": {"HSE06": -11.63, "r²SCAN": -10.85, "PBEsol": -10.58}, "standard_deviation_of_their_initial_state_shifts_in_PBEsol_eV": 0.09, "slope_of_the_layer's_initial_state_shifts_along_z_in_PBEsol_eV_per_nm": 0.04, "part of the line that is screening by the other layers, in the continuum model, eV": 0.05}, {"line": "O 1s", "layer": "monoclinic HfO₂", "inner_atoms": 50, "of_which_a_hole_counts_in_the_mean": 3, "shift_eV": "the zero", "O 1s binding energy from the valence edge of monoclinic HfO₂, eV": {"HSE06": 527.41, "r²SCAN": 528.12, "PBEsol": 528.53}, "standard_deviation_of_their_initial_state_shifts_in_PBEsol_eV": 0.21, "slope_of_the_layer's_initial_state_shifts_along_z_in_PBEsol_eV_per_nm": 0.04, "part of the line that is screening by the other layers, in the continuum model, eV": 0.05}, {"line": "O 1s", "layer": "amorphous SiO₂", "inner_atoms": 38, "of_which_a_hole_counts_in_the_mean": 3, "shift_eV": {"HSE06": 1.82, "r²SCAN": 1.88, "PBEsol": 1.8}, "O 1s binding energy from the valence edge of monoclinic HfO₂, eV": {"HSE06": 529.23, "r²SCAN": 530.0, "PBEsol": 530.33}, "standard_deviation_of_their_initial_state_shifts_in_PBEsol_eV": 0.17, "slope_of_the_layer's_initial_state_shifts_along_z_in_PBEsol_eV_per_nm": 0.07, "part of the line that is screening by the other layers, in the continuum model, eV": -0.1}], "the_same_atoms_in_the_clean_stack": [{"atom": "Hf49", "place": "1.1 Å into the monoclinic HfO₂ from interface 1", "bonds_angstrom": {"O191": 1.921, "O124": 2.015, "O114": 2.039, "O141": 2.081, "O244": 2.25, "O108": 2.363}, "iao_charge": 1.58, "Hf 4f shift, eV": {"HSE06": -0.09, "r²SCAN": -0.11, "PBEsol": -0.09}, "parts_of_PBEsol's_shift_eV": {"initial_state": -0.24, "final_state": 0.15}}, {"atom": "Hf44", "place": "1.5 Å into the monoclinic HfO₂ from interface 1", "bonds_angstrom": {"O191": 1.909, "O121": 2.09, "O118": 2.108, "O97": 2.125, "O135": 2.148, "O104": 2.338, "O149": 2.372}, "iao_charge": 1.54, "Hf 4f shift, eV": {"HSE06": -0.13, "r²SCAN": -0.12, "PBEsol": -0.1}, "parts_of_PBEsol's_shift_eV": {"initial_state": -0.24, "final_state": 0.14}}, {"atom": "O149", "place": "0.1 Å into the amorphous SiO₂ from interface 1", "bonds_angstrom": {"Si161": 1.608, "Hf46": 2.124, "Hf44": 2.372}, "bond_angles_degrees": [98, 109, 134], "iao_charge": -0.86, "O 1s shift, eV": {"HSE06": 0.64, "r²SCAN": 0.66, "PBEsol": 0.62}, "parts_of_PBEsol's_shift_eV": {"initial_state": -0.14, "final_state": 0.76}}], "with_the_defect": [{"charge": "+2", "net_spin_moment_mu_B": 0, "place": "0.7 Å into the monoclinic HfO₂ from interface 1", "atoms_with_a_hole": [{"atom": "Hf49", "which": "2.2 Å from the defect's centre", "place": "1.2 Å into the monoclinic HfO₂ from interface 1", "bonds_angstrom": {"O124": 1.923, "O141": 2.015, "O114": 2.037, "O108": 2.096, "O244": 2.182}, "iao_charge": 1.6, "Hf 4f shift, eV": {"HSE06": 1.25, "r²SCAN": 1.17, "PBEsol": 1.11}, "parts_of_PBEsol's_shift_eV": {"initial_state": 0.97, "final_state": 0.14}, "change_eV": {"HSE06": 1.34, "r²SCAN": 1.28, "PBEsol": 1.21}, "parts_of_PBEsol's_change_eV": {"initial_state": 1.21, "final_state": 0.0}, "size_check_eV": -0.07}, {"atom": "Hf44", "which": "2.1 Å from the defect's centre", "place": "1.6 Å into the monoclinic HfO₂ from interface 1", "bonds_angstrom": {"O121": 2.043, "O104": 2.046, "O97": 2.054, "O118": 2.08, "O135": 2.115, "O149": 2.172}, "iao_charge": 1.58, "Hf 4f shift, eV": {"HSE06": 1.12, "r²SCAN": 1.06, "PBEsol": 0.99}, "parts_of_PBEsol's_shift_eV": {"initial_state": 0.9, "final_state": 0.09}, "change_eV": {"HSE06": 1.25, "r²SCAN": 1.18, "PBEsol": 1.1}, "parts_of_PBEsol's_change_eV": {"initial_state": 1.14, "final_state": -0.04}, "size_check_eV": -0.01}, {"atom": "O149", "which": "2.1 Å from the defect's centre", "place": "0.1 Å into the monoclinic HfO₂ from interface 1", "bonds_angstrom": {"Si161": 1.64, "Hf44": 2.172, "Hf46": 2.269}, "bond_angles_degrees": [101, 103, 155], "iao_charge": -0.87, "O 1s shift, eV": {"HSE06": 2.03, "r²SCAN": 2.02, "PBEsol": 1.85}, "parts_of_PBEsol's_shift_eV": {"initial_state": 1.21, "final_state": 0.64}, "change_eV": {"HSE06": 1.39, "r²SCAN": 1.36, "PBEsol": 1.24}, "parts_of_PBEsol's_change_eV": {"initial_state": 1.35, "final_state": -0.11}, "size_check_eV": -0.07}], "near_atoms_angstrom": {"O149": [-1.84, 0.85, 0.62], "Hf44": [-0.66, 1.8, -0.93], "Hf49": [0.94, -1.93, -0.49], "O244": [2.18, -0.51, 0.61], "O97": [-0.22, 0.52, -2.47], "O124": [-0.86, -2.17, -1.11], "O121": [1.36, 1.91, -1.18], "O146": [-1.27, -1.39, 1.86], "O242": [0.9, -0.07, 2.72], "Si189": [2.12, 0.5, 1.9], "Si161": [-2.05, 0.06, 2.05], "O114": [2.11, -0.97, -1.85], "O248": [1.86, 2.05, 1.29], "O135": [-0.38, 3.32, 0.51], "O118": [-2.5, 1.43, -1.83], "Hf38": [1.77, 0.97, -3.04], "O267": [-1.34, 0.8, 3.32]}, "PBEsol's initial-state changes of the near atoms' lines, with no hole, eV": {"O149 1s": 1.35, "Hf44 4f": 1.14, "Hf49 4f": 1.21, "O244 1s": 0.97, "O97 1s": 0.82, "O124 1s": 0.97, "O121 1s": 0.72, "O146 1s": 0.83, "O242 1s": 0.61, "Si189 2p": 0.59, "Si161 2p": 0.9, "O114 1s": 0.5, "O248 1s": 0.53, "O135 1s": 0.62, "O118 1s": 0.56, "Hf38 4f": 0.63, "O267 1s": 0.65}}, {"charge": "+1", "net_spin_moment_mu_B": 1, "hirshfeld_spins_in_dft's_HSE06": {"Hf44": 0.34, "Hf49": 0.38}, "place": "0.7 Å into the monoclinic HfO₂ from interface 1", "atoms_with_a_hole": [{"atom": "Hf49", "which": "1.9 Å from the defect's centre", "place": "1.1 Å into the monoclinic HfO₂ from interface 1", "bonds_angstrom": {"O124": 1.97, "O114": 2.023, "O141": 2.056, "O244": 2.191, "O108": 2.295}, "iao_charge": 1.43, "Hf 4f shift, eV": {"HSE06": 0.15, "r²SCAN": 0.14, "PBEsol": 0.24}, "parts_of_PBEsol's_shift_eV": {"initial_state": 0.54, "final_state": -0.3}, "change_eV": {"HSE06": 0.24, "r²SCAN": 0.25, "PBEsol": 0.33}, "parts_of_PBEsol's_change_eV": {"initial_state": 0.77, "final_state": -0.44}, "size_check_eV": -0.04}, {"atom": "Hf44", "which": "1.9 Å from the defect's centre", "place": "1.5 Å into the monoclinic HfO₂ from interface 1", "bonds_angstrom": {"O121": 2.059, "O97": 2.08, "O118": 2.093, "O135": 2.156, "O149": 2.187, "O104": 2.232}, "iao_charge": 1.42, "Hf 4f shift, eV": {"HSE06": 0.27, "r²SCAN": 0.27, "PBEsol": 0.34}, "parts_of_PBEsol's_shift_eV": {"initial_state": 0.58, "final_state": -0.24}, "change_eV": {"HSE06": 0.4, "r²SCAN": 0.39, "PBEsol": 0.45}, "parts_of_PBEsol's_change_eV": {"initial_state": 0.82, "final_state": -0.37}, "size_check_eV": -0.02}, {"atom": "O149", "which": "2.3 Å from the defect's centre", "place": "at interface 1", "bonds_angstrom": {"Si161": 1.624, "Hf44": 2.187, "Hf46": 2.227}, "bond_angles_degrees": [101, 105, 146], "iao_charge": -0.85, "O 1s shift, eV": {"HSE06": 1.46, "r²SCAN": 1.47, "PBEsol": 1.37}, "parts_of_PBEsol's_shift_eV": {"initial_state": 0.75, "final_state": 0.62}, "change_eV": {"HSE06": 0.83, "r²SCAN": 0.81, "PBEsol": 0.75}, "parts_of_PBEsol's_change_eV": {"initial_state": 0.89, "final_state": -0.14}, "size_check_eV": -0.02}], "near_atoms_angstrom": {"Hf49": [0.81, -1.69, -0.47], "Hf44": [-0.6, 1.64, -0.84], "O149": [-1.97, 0.93, 0.71], "O244": [2.28, -0.54, 0.68], "O146": [-1.31, -1.37, 1.87], "O97": [-0.2, 0.59, -2.59], "O121": [1.41, 1.93, -1.2], "O124": [-0.94, -2.22, -1.2], "O242": [0.84, 0.05, 2.68], "Si189": [2.14, 0.53, 1.89], "O114": [2.1, -0.93, -1.83], "Si161": [-2.13, 0.07, 2.08], "O248": [1.92, 2.08, 1.28], "O118": [-2.45, 1.4, -1.8], "O135": [-0.34, 3.3, 0.51], "O141": [0.97, -3.41, 0.64], "Hf38": [1.8, 0.99, -3.05]}, "PBEsol's initial-state changes of the near atoms' lines, with no hole, eV": {"Hf49 4f": 0.77, "Hf44 4f": 0.82, "O149 1s": 0.89, "O244 1s": 0.59, "O146 1s": 0.6, "O97 1s": 0.47, "O121 1s": 0.39, "O124 1s": 0.44, "O242 1s": 0.41, "Si189 2p": 0.32, "O114 1s": 0.3, "Si161 2p": 0.58, "O248 1s": 0.3, "O118 1s": 0.31, "O135 1s": 0.31, "O141 1s": 0.37, "Hf38 4f": 0.3}}, {"charge": "0", "net_spin_moment_mu_B": 0, "place": "0.7 Å into the monoclinic HfO₂ from interface 1", "atoms_with_a_hole": [{"atom": "Hf49", "which": "1.7 Å from the defect's centre", "place": "1.1 Å into the monoclinic HfO₂ from interface 1", "bonds_angstrom": {"O124": 2.005, "O114": 2.017, "O141": 2.128, "O244": 2.179, "O108": 2.634, "Hf44": 3.238}, "iao_charge": 1.27, "Hf 4f shift, eV": {"HSE06": -0.69, "r²SCAN": -0.69, "PBEsol": -0.5}, "parts_of_PBEsol's_shift_eV": {"initial_state": -0.17, "final_state": -0.33}, "change_eV": {"HSE06": -0.59, "r²SCAN": -0.58, "PBEsol": -0.41}, "parts_of_PBEsol's_change_eV": {"initial_state": 0.06, "final_state": -0.47}, "size_check_eV": -0.03}, {"atom": "Hf44", "which": "1.7 Å from the defect's centre", "place": "1.4 Å into the monoclinic HfO₂ from interface 1", "bonds_angstrom": {"O121": 2.073, "O97": 2.102, "O118": 2.123, "O135": 2.204, "O149": 2.207, "O104": 2.532, "Hf49": 3.238}, "iao_charge": 1.22, "Hf 4f shift, eV": {"HSE06": -0.69, "r²SCAN": -0.67, "PBEsol": -0.47}, "parts_of_PBEsol's_shift_eV": {"initial_state": -0.19, "final_state": -0.28}, "change_eV": {"HSE06": -0.56, "r²SCAN": -0.55, "PBEsol": -0.37}, "parts_of_PBEsol's_change_eV": {"initial_state": 0.05, "final_state": -0.42}, "size_check_eV": -0.02}, {"atom": "O149", "which": "2.4 Å from the defect's centre", "place": "0.1 Å into the amorphous SiO₂ from interface 1", "bonds_angstrom": {"Si161": 1.612, "Hf46": 2.2, "Hf44": 2.207}, "bond_angles_degrees": [100, 106, 138], "iao_charge": -0.85, "O 1s shift, eV": {"HSE06": 0.94, "r²SCAN": 0.96, "PBEsol": 0.9}, "parts_of_PBEsol's_shift_eV": {"initial_state": 0.28, "final_state": 0.62}, "change_eV": {"HSE06": 0.3, "r²SCAN": 0.3, "PBEsol": 0.29}, "parts_of_PBEsol's_change_eV": {"initial_state": 0.41, "final_state": -0.12}, "size_check_eV": 0.01}], "near_atoms_angstrom": {"Hf49": [0.72, -1.48, -0.42], "Hf44": [-0.55, 1.48, -0.74], "O149": [-2.07, 0.98, 0.78], "O244": [2.33, -0.56, 0.72], "O146": [-1.35, -1.36, 1.89], "O97": [-0.19, 0.61, -2.62], "O121": [1.42, 1.95, -1.21], "O124": [-0.93, -2.24, -1.25], "O242": [0.85, 0.02, 2.71], "Si189": [2.12, 0.53, 1.9], "O114": [2.08, -0.93, -1.81], "Si161": [-2.17, 0.07, 2.11], "O248": [1.92, 2.08, 1.29], "O118": [-2.4, 1.37, -1.77], "O135": [-0.34, 3.29, 0.5], "O141": [0.92, -3.32, 0.62], "Hf38": [1.8, 1.0, -3.04]}, "PBEsol's initial-state changes of the near atoms' lines, with no hole, eV": {"Hf49 4f": 0.06, "Hf44 4f": 0.05, "O149 1s": 0.41, "O244 1s": 0.26, "O146 1s": 0.31, "O97 1s": 0.15, "O121 1s": 0.08, "O124 1s": 0.04, "O242 1s": 0.15, "Si189 2p": 0.05, "O114 1s": 0.07, "Si161 2p": 0.23, "O248 1s": 0.04, "O118 1s": -0.01, "O135 1s": -0.08, "O141 1s": -0.26, "Hf38 4f": 0.03}}], "agreement_of_the_functionals_on_the_changes": {"margin": 0.1, "all methods": {"on_each_atom's_sign": {"agree": 9, "disagree": 0}, "on_each_pair's_order": {"agree": 31, "disagree": 0, "too_close_to_tell": 5}}, "r²SCAN against HSE06": {"on_each_atom's_sign": {"agree": 9, "disagree": 0}, "on_each_pair's_order": {"agree": 31, "disagree": 0, "too_close_to_tell": 5}, "mean_difference": -0.0178, "mean_absolute_difference_as_percent_of_the_mean_size": 3.2, "mean_absolute_difference_in_changes_between_atoms_as_percent_of_their_mean_size": 3.9}, "PBEsol against HSE06": {"on_each_atom's_sign": {"agree": 9, "disagree": 0}, "on_each_pair's_order": {"agree": 31, "disagree": 0, "too_close_to_tell": 5}, "mean_difference": -0.00111, "mean_absolute_difference_as_percent_of_the_mean_size": 14.9, "mean_absolute_difference_in_changes_between_atoms_as_percent_of_their_mean_size": 18.1}}, "median minutes for one hole on 32 CPUs, with each functional starting from the last one's orbitals": {"PBEsol": 10.2, "r²SCAN": 9.1, "HSE06": 43.9}, "run_times": ["single points of the ground state in VASP, in PBEsol, then r²SCAN, then HSE06, 4 runs (266 to 267 atoms): 4,731 to 6,632 s each on 32 vCPUs (AMD EPYC).", "single points with a core hole in VASP, in PBEsol, then r²SCAN, then HSE06, 21 runs (266 to 267 atoms): 2,729 to 9,862 s each on 32 vCPUs (AMD EPYC, Intel Xeon).", "single points with a core hole in VASP, in PBEsol, then r²SCAN, 4 runs (266 atoms): 2,492 to 4,856 s each on 32 vCPUs (AMD EPYC, Intel Xeon)."]}